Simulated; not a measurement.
{"formula": "HgPaF6", "space_group": "Fm-3m", "property": "effective masses", "method": {"name": "r²SCAN without spin–orbit coupling or phonons, as the bare bands' conductivity masses, averaged over each edge's carriers at 300 K", "program": "The DFT code and BoltzTraP2 26.3.1"}, "notes": ["The distance to the next band is the least at one k-point, among the states within 0.1 eV of the edge.", "A density-of-states mass is that of one band with both spins which would hold as many carriers.", "The moments are held in their order, which a real crystal may have lost at 300 K. Another order, even of nearly the same energy, can halve or double a heavy mass.", "In reality an actinide's 5f bands are much changed by spin–orbit coupling and by correlation, which are left out, so the figures for any edge that is made of them are only a rough guide.", "The remaining notes are on the crystal's structure and ground state.", "Few compounds of Pa have been made, so a missing competing phase is likelier than usual.", "r²SCAN can choose the wrong magnetic order, or give one to a crystal that really has none."], "caution": "Some of these results are doubtful; see the notes after them.", "structure": {"cell": {"a": 9.469}, "sites": [["Hg", "4a", 0, 0, 0], ["Pa", "4b", 0.5, 0.5, 0.5], ["F", "24e", 0.2778, 0, 0]], "relaxed_in": "r²SCAN", "starting_structure": "a calculated one from the Alexandria database"}, "values": {"electron_mass_mₑ": 34, "electron_density_of_states_mass_mₑ": 13, "effective_density_of_conduction_states_at_300_K_per_cm3": 1.2e+21, "conduction_bottom_at": "X", "distance_to_the_next_conduction_band_of_its_spin_eV": 0.77, "distance_to_the_conduction_bottom_of_the_other_spin_eV": 0.76, "hole_mass_mₑ": 6.3, "hole_density_of_states_mass_mₑ": 7.0, "effective_density_of_valence_states_at_300_K_per_cm3": 4.6e+20, "valence_top_at": "L", "distance_to_the_next_valence_band_of_its_spin_eV": "over 3", "distance_to_the_valence_top_of_the_other_spin_eV": "over 3"}, "ground_state": {"method": "r²SCAN", "program": "dft", "energy_above_hull_meV_per_atom": 179, "magnetic_order": "ferromagnetic", "kind_of_order_is_decided_in_this_method": false}, "notes_on_the_results": {"notes": ["Holes, whose edge lies at L: 6.28 mₑ in all directions. Their density-of-states mass, that of one band with both spins which would hold as many carriers as all their valleys do, is 6.95 mₑ. At the edge's own wavevector, the next band of its spin lies 3.21 eV lower. Among the states within 0.1 eV of the edge, that vertical distance falls to about 3.16 eV. The other spin's edge lies about 3.10 eV lower.", "HSE06 puts the conduction bottom at Γ, so the electrons' masses may differ from these.", "The gap of these bands, 0.84 eV, is well under HSE06's, 1.61, so their edges may be other states than the real ones, or have other shapes.", "The remaining notes are on the crystal's structure and ground state.", "The magnetic order is undecided, since the lowest states are too close to rank with confidence.", "The gap depends on the order: in r²SCAN and on the same k-points, another state, with opposed spins and no net moment, has a gap that is 0.08 eV wider.", "At its size, the gap in r²SCAN is typically 20 to 40% too narrow, by our tests, and can be under half the real one."], "on_the_method": {"known_error": "We have no test on magnets or on bands as narrow as its electrons' and holes', whose masses depend strongly on the functional, and whose real carriers often hop as small polarons."}}, "run_times": {"this_property": ["r²SCAN single point with band energies (8 atoms, 6×6×6 k-mesh, bands at 16 k-points, spin-polarised): 19 s on 4 vCPUs (Intel Xeon).", "r²SCAN single point with band energies, 3 runs (8 atoms, 6×6×6 k-mesh, spin-polarised): from 12 s (bands at 95 k-points) to 20 s (bands at 320 k-points) on 16 vCPUs (Intel Xeon), summing to 44 s.", "BoltzTraP2, band interpolation and Boltzmann transport (8 atoms, 2 bands, 71 irreducible k-points): 4 s on 4 vCPUs (AMD EPYC).", "Together these used 13 vCPU-minutes."]}}